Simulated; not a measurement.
{"formula": "Sc2HfCo9", "space_group": "R-3m", "property": "electric field gradients and quadrupole couplings", "method": {"name": "r²SCAN", "program": "dft", "known_error": "In our tests on 74 crystals, none a known magnet or with a U, 83 quadrupole couplings lay typically 10% from the measured ones, but small ones can be far off, and in four salts with nearly degenerate d orbitals Fe's Mössbauer splittings were mostly 1.6 to 3 times too large."}, "notes": ["The gradients are for atoms at rest. Vzz is the tensor's principal value of largest size. A coupling is the size of eQVzz/h, for the isotope's tabulated quadrupole moment Q (Stone, IAEA, INDC(NDS)-0833, 2021). A site's number counts its element's sites in the structure's order.", "Spin–orbit coupling is left out, which can move the gradients at and beside Hf. In our tests it moved some heavy elements' by next to nothing, and Bi's in Bi₂Se₃ by over half.", "The gradients are those of the magnetic state, whose order, uneven filling of the orbitals or slight distortion can give a site a gradient or an asymmetry that the structure's symmetry forbids. Where it makes a site's atoms differ, the largest is given. An NQR line leaves out the hyperfine field of that order, which would split it.", "The remaining notes are on the crystal's structure and ground state.", "r²SCAN puts the magnetic metals Cr, Fe and Co too low in energy beside many of their compounds, so one that has been made can seem unstable, most of all where that element is among its competing phases.", "r²SCAN can give a metal moments that are too large, or that the real one lacks, and can choose the wrong order."], "caution": "Some of these results are doubtful; see the notes after them.", "values": {"sites": {"Sc": {"Vzz_1e21_V_per_m2": 0.38, "asymmetry": 0.0, "Vzz_axis": "along c", "isotope": "45Sc", "quadrupole_coupling_size_MHz": 2.03, "highest_NQR_line_MHz": 0.435}, "Hf": {"Vzz_1e21_V_per_m2": 21.5, "asymmetry": 0.0, "isotope": "177Hf", "quadrupole_coupling_size_MHz": 1752, "highest_NQR_line_MHz": 375}, "Co1": {"Vzz_1e21_V_per_m2": -4.45, "asymmetry": 0.0, "isotope": "59Co", "quadrupole_coupling_size_MHz": 45.2, "highest_NQR_line_MHz": 9.69}, "Co2": {"Vzz_1e21_V_per_m2": -1.9, "asymmetry": 0.0, "isotope": "59Co", "quadrupole_coupling_size_MHz": 19.3, "highest_NQR_line_MHz": 4.14}, "Co3": {"Vzz_1e21_V_per_m2": -4.84, "asymmetry": 0.91, "isotope": "59Co", "quadrupole_coupling_size_MHz": 49.1, "highest_NQR_line_MHz": 9.59}}}, "structure": {"cell": {"a": 4.801, "c": 23.702}, "sites": [["Sc", "6c", 0, 0, 0.1417], ["Hf", "3a", 0, 0, 0], ["Co", "3b", 0, 0, 0.5], ["Co", "6c", 0, 0, 0.3325], ["Co", "18h", 0.1665, 0.8335, 0.2504]], "relaxed_in": "r²SCAN", "starting_structure": "a calculated one from the Alexandria database"}, "ground_state": {"method": "r²SCAN", "program": "dft", "energy_above_hull_meV_per_atom": 39, "magnetic_order": "ferromagnetic"}, "notes_on_the_results": {"notes": ["At Hf, Co1, Co2 and Co3, a coarser mesh of k-points may change the gradient by up to a quarter, or by 0.04 × 10²¹ V/m² where it is small.", "Where the asymmetry is near 1, Vzz's sign and axis say little."]}, "run_times": {"this_property": ["r²SCAN single point with electric field gradients, 2 runs (12 atoms, spin-polarised): 37 s (500 k-points) and 68 s (1,323 k-points) on 16 vCPUs (AMD EPYC)."]}}